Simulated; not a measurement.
{"formula": "SrZnOS", "space_group": "Pca2_1", "property": "band gap", "method": {"name": "HSE06, without phonons or spin–orbit coupling, but for the values that name the coupling", "program": "dft", "known_error": "In our tests on 150 semiconductors to which it gave 1 to 4 eV, HSE06 missed the measured gap by 0.3 eV on average, and was up to about 1 eV too narrow in ionic ones."}, "structure": {"cell": {"a": 6.036, "b": 8.904, "c": 5.818}, "sites": [["Sr", "4a", 0.0027, 0.179, 0], ["Zn", "4a", 0.0966, 0.5731, 0.0677], ["O", "4a", 0.1089, 0.5619, 0.4135], ["S", "4a", 0.0013, 0.1667, 0.5012]], "relaxed_in": "r²SCAN", "starting_structure": "a calculated one from the Open Quantum Materials Database"}, "values": {"band_gap_eV": 3.5, "gap_type": "direct", "valence_top_at": "Γ", "conduction_bottom_at": "Γ", "least_direct_gap_eV": 3.5, "band_gap_with_spin_orbit_eV": 3.49}, "ground_state": {"method": "r²SCAN", "program": "dft", "energy_above_hull_meV_per_atom": 35, "band_gap_eV": 2.63, "magnetic_order": "none"}, "notes_on_the_results": {"notes": ["The gap with spin–orbit coupling is HSE06's, less the 0.01 eV that the coupling takes from the gap in r²SCAN on this structure.", "The remaining notes are on the crystal's structure and ground state.", "The crystal lies 35 meV per atom above another structure of this formula, one from OQMD in space group P6_3mc."]}, "run_times": {"this_property": ["HSE06 single point (16 atoms, 32 k-points): 18 s on 16 vCPUs (AMD EPYC).", "r²SCAN+SOC single point with band energies (16 atoms, 36 k-points, with a search for the band edges over many further k-points): 49 s on 16 vCPUs (AMD EPYC).", "Together these used 18 vCPU-minutes.", "Of these, the runs added for a study of the band edges with spin–orbit coupling (methods run: r²SCAN+SOC) used 13 vCPU-minutes.", "A calculation may also rest on runs that weren't added for it."]}}